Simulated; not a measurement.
{"formula": "NbCoRhPd", "space_group": "Pmmm", "property": "electric field gradients and quadrupole couplings", "method": {"name": "r²SCAN", "program": "our DFT code", "known_error": "In our tests on 74 crystals, none a known magnet or with a U, 83 quadrupole couplings lay typically 10% from the measured ones, but small ones can be far off, and in four salts with nearly degenerate d orbitals Fe's Mössbauer splittings were mostly 1.6 to 3 times too large."}, "notes": ["The gradients are for atoms at rest. Vzz is the tensor's principal value of largest size. A coupling is the size of eQVzz/h, for the isotope's tabulated quadrupole moment Q (Stone, IAEA, INDC(NDS)-0833, 2021).", "The gradient at Pd is what is left of large parts that cancel. In our repeats of gradients over 0.3 × 10²¹ V/m² that passed our other checks, our DFT code's and VASP's sizes differed by over a quarter at 3 of 36 sites of Pd and 12 of 55 of Pt.", "The gradients are those of the magnetic state, whose order, uneven filling of the orbitals or slight distortion can give a site a gradient or an asymmetry that the structure's symmetry forbids. Where it makes a site's atoms differ, the largest is given. An NQR line leaves out the hyperfine field of that order, which would split it.", "The remaining notes are on the crystal's structure and ground state.", "r²SCAN puts the magnetic metals Cr, Fe and Co too low in energy beside many of their compounds, so one that has been made can seem unstable, most of all where that element is among its competing phases.", "r²SCAN can give a metal moments that are too large, or that the real one lacks, and can choose the wrong order."], "caution": "Some of these results are doubtful; see the notes after them.", "structure": {"cell": {"a": 3.748, "b": 3.827, "c": 3.926}, "sites": [["Nb", "1a", 0, 0, 0], ["Co", "1d", 0.5, 0, 0.5], ["Rh", "1f", 0.5, 0.5, 0], ["Pd", "1g", 0, 0.5, 0.5]], "relaxed_in": "r²SCAN", "starting_structure": "a calculated one from the Alexandria database"}, "values": {"sites": {"Nb": {"Vzz_1e21_V_per_m2": 0.91, "asymmetry": 0.26, "Vzz_axis": "along c", "isotope": "93Nb", "quadrupole_coupling_size_MHz": 7.06, "highest_NQR_line_MHz": 1.17}, "Co": {"Vzz_1e21_V_per_m2": 1.16, "asymmetry": 0.68, "isotope": "59Co", "quadrupole_coupling_size_MHz": 11.8, "highest_NQR_line_MHz": 2.41}, "Rh": {"Vzz_1e21_V_per_m2": -3.66, "asymmetry": 0.06}, "Pd": {"Vzz_1e21_V_per_m2": 2.88, "asymmetry": 0.57, "isotope": "105Pd", "quadrupole_coupling_size_MHz": 46.0, "highest_NQR_line_MHz": 13.1}}}, "ground_state": {"method": "r²SCAN", "program": "our DFT code", "energy_above_hull_meV_per_atom": 64, "magnetic_order": "antiferromagnetic"}, "notes_on_the_results": {"notes": ["At Nb, a coarser mesh of k-points changes the gradient by 5%.", "By Löwdin's projections, Nb's d orbitals hold 4.22 electrons, and dxy + dx²−y² − (dxz + dyz)/2 − dz² is +0.01, with z along the axis of Vzz. These counts move charge from anions to cations, so they compare only between sites with like neighbours, and to about 0.03 electron. A positive imbalance makes Vzz more positive, but uneven p orbitals, which aren't counted, often outweigh it.", "At Co, Rh and Pd, a coarser mesh of k-points may change the gradient by up to a quarter, or by 0.04 × 10²¹ V/m² where it is small."]}, "run_times": {"this_property": ["Our DFT code, r²SCAN single point with electric field gradients, 2 runs (8 atoms, spin-polarised): 31 s (1,584 k-points) and 37 s (3,564 k-points) on 16 vCPUs (AMD EPYC).", "Our DFT code, r²SCAN single point (8 atoms, 800 k-points, spin-polarised): 17 s on 16 vCPUs (AMD EPYC).", "Together these used 23 vCPU-minutes."]}}